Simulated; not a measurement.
{"formula": "Zr3IrGa3", "space_group": "Cmcm", "property": "Mössbauer parameters", "of": {"nucleus": "193Ir"}, "method": {"name": "r²SCAN", "program": "dft", "known_error": "These runs use's own PAW data, which differ from the ground state's."}, "notes": ["Spin–orbit coupling is left out, which can move the gradients at and beside Ir. In our tests it moved some heavy elements' by next to nothing, and Bi's in Bi₂Se₃ by over half."], "values": {"sites": {"Ir": {"isomer_shift_mm_per_s": 0.45, "quadrupole_splitting_mm_per_s": -1.9, "Vzz_1e21_V_per_m2": -12.0, "asymmetry": 0.36, "Vzz_axis": "at 77° to its shortest bond (to Ga)"}}}, "structure": {"cell": {"a": 3.767, "b": 10.172, "c": 13.24}, "sites": [["Zr", "4c", 0, 0.0074, 0.25], ["Zr", "8f", 0, 0.3092, 0.0969], ["Ir", "4a", 0, 0, 0], ["Ga", "4c", 0, 0.7385, 0.25], ["Ga", "8f", 0, 0.4097, 0.6028]], "relaxed_in": "r²SCAN", "starting_structure": "a calculated one from the Alexandria database"}, "ground_state": {"method": "r²SCAN", "program": "dft", "energy_above_hull_meV_per_atom": 68, "magnetic_order": "none"}, "notes_on_the_results": {"notes": ["The parameters are for atoms at rest. Velocities are for the γ ray of 73 keV. The splitting has the sign of eQVzz, for the ground level's tabulated quadrupole moment Q of +751 mb (Stone, IAEA, INDC(NDS)-0833, 2021).", "By Löwdin's projections in the DFT code, Ir's d orbitals hold 7.95 electrons, and dxy + dx²−y² − (dxz + dyz)/2 − dz² is −0.09, with z along the axis of Vzz. These counts move charge from anions to cations, so they compare only between sites with like neighbours, and to about 0.03 electron. A positive imbalance makes Vzz more positive, but uneven p orbitals, which aren't counted, often outweigh it.", "The isomer shift is against Ir metal, from the density at the nucleus by a straight line that is fitted to the measured shifts of 7 sites. So few sites make the known error itself unsure, and five of them are complex ions, which we calculated in salts of our own choice."]}, "run_times": {"this_property": ["r²SCAN single point with electric field gradients (14 atoms, 864 k-points): 3.3 min on 4 vCPUs (Intel Xeon).", "r²SCAN single point with electric field gradients on a coarser k-mesh as a check (14 atoms, 450 k-points): 29 s on 4 vCPUs (Intel Xeon).", "r²SCAN single point (14 atoms, 450 k-points): 21 s on 16 vCPUs (AMD EPYC).", "Together these used 21 vCPU-minutes."]}}